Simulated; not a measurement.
{"formula": "YMg11In", "space_group": "C2/m", "property": "orbital make-up of the electronic states", "method": {"name": "r²SCAN, with Löwdin's projections of the states", "program": "our DFT code", "known_error": "In our tests on 61 crystals, our DFT code and VASP agreed within 0.05 eV on a centre and 1 point on a share nine times in ten, but another choice of orbitals often changes a share by 10 to 60% of itself, and typically moves a centre by 0.1 eV, or by 0.3 for an early metal's d and 0.7 for a metal's p."}, "notes": ["Our DFT code projects the states on free atoms' orbitals, made orthogonal by Löwdin's method, and our own script averages over energy, so counts and shares are approximate.", "A shell's centre is the mean energy of the middle 80% of its filled states, over all its element's atoms, and its marks are the means around their 10% and 90% points. Its count includes its share of the bonds, so a formally empty shell has one too.", "Energies are from the Fermi level, and states are counted down to −17 eV. A shell may have gaps between its marks, so its centre is a mean and needn't be a level. Weight in a distant band can pull a mark far out, and the centre too.", "Densities of states are of both spins, and are converged to about 5%, except beside narrow peaks and in dips. Those at the Fermi level are averaged over about 0.1 eV, so beside a steep edge they take in its tail.", "The d shell of Y is wide enough to take in part of the neighbours' states, so its weight in the filled states and at the Fermi level can be too high.", "These states are calculated without spin–orbit coupling, which would split In 5p."], "caution": "Some of these results are doubtful; see the notes after them.", "values": {"filled_shells": {"Y 4d": {"electrons_per_atom": 2.7, "centre_eV": -1.22, "lower_mark_eV": -3.5, "upper_mark_eV": -0.2}, "In 5s": {"electrons_per_atom": 1.6, "centre_eV": -6.06, "lower_mark_eV": -7.6, "upper_mark_eV": -2.2}, "In 5p": {"electrons_per_atom": 3.8, "centre_eV": -2.72, "lower_mark_eV": -5.0, "upper_mark_eV": -0.8}}, "states_at_the_fermi_level_per_eV_per_atom": 0.34, "mean_states_per_eV_per_atom_in_ranges_from_the_fermi_level": {"−1.5 to 0 eV": 0.44, "−0.3 to 0 eV": 0.36, "0 to 0.3 eV": 0.37, "0 to 1.5 eV": 0.47}, "shares_at_the_fermi_level_percent": {"Y 4d": 24, "In 5p": 8, "In 5s": 1, "the rest": 67}, "states_at_the_fermi_level_per_eV_per_atom_of_its_element": {"Y 4d": 1.08, "In 5s": 0.05, "In 5p": 0.34}}, "structure": {"cell": {"a": 5.839, "b": 14.469, "c": 7.727, "beta": 111.49}, "sites": [["Y", "2a", 0, 0, 0], ["Mg", "2c", 0, 0, 0.5], ["Mg", "4e", 0.25, 0.25, 0], ["Mg", "8j", 0.1078, 0.3949, 0.211], ["Mg", "8j", 0.1728, 0.1759, 0.3524], ["In", "2d", 0, 0.5, 0.5]], "relaxed_in": "r²SCAN", "starting_structure": "a calculated one from the Alexandria database"}, "ground_state": {"method": "r²SCAN", "program": "our DFT code", "energy_above_hull_meV_per_atom": 52, "magnetic_order": "none"}, "notes_on_the_results": {"notes": ["Within 1.5 eV of the Fermi level the density of states, per eV and atom and averaged over about 0.1 eV, is highest (0.70) at +1.30 eV. Within 1.5 eV of the Fermi level it is lowest (0.34) at +0.70 eV.", "The rest of the states lies in shells that aren't named, such as most elements' outer s, or in no orbital, as between the atoms. At the Fermi level it is so large that the named shells are a poor description. Most metals' empty p shells aren't projected on, so their neighbours' counts and shares take in part of that weight."]}, "run_times": {"this_property": ["Our DFT code, r²SCAN single point with density of states (13 atoms, 245 k-points, 1,521-point k-mesh for the density of states): 47 s on 16 vCPUs (AMD EPYC)."]}}